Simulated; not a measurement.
{"formula": "Y6PtBi2", "space_group": "P-62m", "property": "Bader charges", "method": {"name": "r²SCAN+rVV10, with Bader's analysis of the density", "program": "our DFT code", "known_error": "In our tests on over 100 crystals, our DFT code's and VASP's mean charges of an element differed by 0.01 e in the median, and by about 0.3 e at most, in perchlorates, where our DFT code's match a calculation with all the electrons."}, "notes": ["A Bader charge is not an oxidation state: in a salt it's usually smaller, and in an alloy it also counts how the atoms share the space.", "Our own script averages the atoms' charges, and gives any maximum of the density on a bond between two like atoms of a non-metal or metalloid to those atoms.", "Electrons between the atoms, as in an electride, count as an atom's unless the density has a maximum there.", "The values leave out spin–orbit coupling.", "The remaining notes are on the crystal's structure and ground state.", "r²SCAN+rVV10 can give a metal moments that are too large, or that the real one lacks, and can choose the wrong order."], "values": {"mean_charges_e": {"Y": 1.29, "Pt": -3.46, "Bi": -2.15}, "mean_basin_volumes_Å3": {"Y": 20.3, "Pt": 42.4, "Bi": 44.6}}, "structure": {"cell": {"a": 8.399, "c": 4.147}, "sites": [["Y", "3f", 0.3996, 0, 0], ["Y", "3g", 0.76, 0, 0.5], ["Pt", "1a", 0, 0, 0], ["Bi", "2d", "1/3", "2/3", 0.5]], "relaxed_in": "r²SCAN+rVV10", "starting_structure": "a calculated one from the Alexandria database"}, "ground_state": {"method": "r²SCAN+rVV10", "program": "our DFT code", "energy_above_hull_meV_per_atom": 9, "magnetic_order": "ferromagnetic"}, "run_times": {"this_property": ["Our DFT code, r²SCAN+rVV10 single point with Bader charges (9 atoms, 432 k-points, spin-polarised): 54 s on 16 vCPUs (AMD EPYC)."]}}